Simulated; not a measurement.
{"formula": "Tm3Au3Sb4", "space_group": "I-43d", "property": "electric field gradients and quadrupole couplings", "method": {"name": "r²SCAN", "program": "our DFT code", "known_error": "In our tests on 74 crystals, 83 quadrupole couplings of various elements lay typically 10% from the measured ones, and within 25% four times in five, though small ones can be far off."}, "notes": ["The gradients are for atoms at rest. Vzz is the tensor's principal value of largest size. A coupling is the size of eQVzz/h, for the isotope's tabulated quadrupole moment Q (Stone, IAEA, INDC(NDS)-0833, 2021). The gradients are calculated with harder PAW data than usual, which can change the gradients at elements other than Au by about a tenth.", "Spin–orbit coupling is left out, which can move the gradients at and beside Au and Sb. In our tests it moved some heavy elements' by next to nothing, and Bi's in Bi₂Se₃ by over half.", "Any hyperfine field from the 4f moments of Tm is left out.", "The remaining notes are on the crystal's structure and ground state.", "Tm is calculated as trivalent, with its 4f electrons held in the core, so their moment and levels are left out. Its PAW file is pslibrary's, regenerated with an added f projector that was set by agreement with VASP.", "Tm's empty 4f level may really lie below the conduction band, and narrow the gap.", "The ground state's values with spin–orbit coupling are our DFT code's without it, plus the changes that VASP finds in r²SCAN, since our DFT code can't add it with our PAW files that hold 4f electrons in the core."], "caution": "The crystal's structure or ground state is in some doubt; see the notes after the results.", "values": {"sites": {"Tm": {"Vzz_1e21_V_per_m2": null}, "Sb": {"Vzz_1e21_V_per_m2": -22.9, "asymmetry": 0.0, "isotope": "121Sb", "quadrupole_coupling_size_MHz": 300, "highest_NQR_line_MHz": 90.1}}}, "structure": {"cell": {"a": 9.811}, "sites": [["Tm", "12a", 0.375, 0, 0.25], ["Au", "12b", 0.875, 0, 0.25], ["Sb", "16c", 0.0885, 0.0885, 0.0885]], "relaxed_in": "r²SCAN", "starting_structure": "a calculated one from the Materials Project"}, "ground_state": {"method": "r²SCAN", "program": "our DFT code", "energy_above_hull_meV_per_atom": 0, "magnetic_order_without_4f_moments": "none"}, "notes_on_the_results": {"notes": ["In 10²¹ V/m², Vzz comes out as +4.88 (asymmetry 0.00) at Tm. That isn't given as a value, since the 4f electrons are frozen as a round shell, which leaves out their own gradient.", "Among the atoms of Au, Vzz lies along 3 different directions.", "By Löwdin's projections, Au's d orbitals hold 9.57 electrons, and dxy + dx²−y² − (dxz + dyz)/2 − dz² is +0.03, with z along the axis of Vzz. These counts move charge from anions to cations, so they compare only between sites with like neighbours, and to about 0.03 electron. A positive imbalance makes Vzz more positive, but uneven p orbitals, which aren't counted, often outweigh it.", "The remaining notes are on the crystal's structure and ground state.", "Without spin–orbit coupling, a narrow gap in r²SCAN of a compound of Sb, Te, Hg or Tl can be too wide as well as too narrow."]}, "run_times": {"this_property": ["Our DFT code, r²SCAN single point with electric field gradients (20 atoms, 5×5×5 k-mesh, 800 eV cutoff): 92 s on 4 vCPUs (AMD EPYC).", "Our DFT code, r²SCAN single point (20 atoms, 5×5×5 k-mesh): 53 s on 4 vCPUs (AMD EPYC).", "Together these used 9.7 vCPU-minutes."]}}